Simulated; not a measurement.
{"formula": "CaBi2IrO8", "space_group": "Cmmm", "property": "magnetic moments under pressure", "method": {"name": "r²SCAN, from cells of slightly less and more volume with the shape and atoms relaxed, at 0 K", "program": "dft", "known_error": "In our tests of r²SCAN on three strongly magnetic metals, the net moment's fall with pressure was within 12% of the measured one in two of them, but three times too small in YFe₂, and in 29 crystals whose d ln m/d ln V was 1 or more, another meta-GGA found no magnetic order in half, and typically differed by a factor of two in the rest."}, "notes": ["The values leave out spin–orbit coupling.", "The remaining notes are on the crystal's structure and ground state.", "Without a U, r²SCAN can turn an insulating oxide or halide with moments into a metal.", "The magnetic orders were compared without spin–orbit coupling, which is strong on Ir, and can change which is lowest.", "r²SCAN can give a metal moments that are too large, or that the real one lacks, and can choose the wrong order."], "caution": "Some of these results are doubtful; see the notes after them.", "structure": {"cell": {"a": 6.872, "b": 7.02, "c": 6.799}, "sites": [["Ca", "2a", 0, 0, 0], ["Bi", "4l", 0, 0.5, 0.2518], ["Ir", "2d", 0, 0, 0.5], ["O", "4i", 0, 0.3179, 0], ["O", "4j", 0, 0.2759, 0.5], ["O", "8o", 0.1878, 0, 0.2841]], "relaxed_in": "r²SCAN", "starting_structure": "a calculated one from the Alexandria database"}, "values": {"log_moment_slope_with_log_volume": 3.97, "hydrostatic_bulk_modulus_GPa": 105}, "ground_state": {"method": "r²SCAN", "program": "dft", "energy_above_hull_meV_per_atom": 82, "magnetic_order": "antiferromagnetic"}, "notes_on_the_results": {"notes": ["With 2% less and more volume (steps of 0.02 in ln V), and the shape and atoms relaxed, in the same magnetic order, the pressure changes by +2.27 and −1.95 GPa, which is a bulk modulus of 105 GPa. Each 1% of volume changes a by 0.44%, b by 0.41% and c by 0.16%.", "The integral of the spin density's size, which is 0.16 μB per atom, changes by −8.08% when squeezed and by +7.79% when stretched, so d ln m/d ln V is 3.97.", "Its elastic constants give a hydrostatic bulk modulus of 98.5 GPa instead, so the modulus and any slopes are rough.", "The remaining notes are on the crystal's structure and ground state.", "The crystal's relaxation began in space group P2/m with 12 atoms in the primitive cell, and ended within 0.03 Å of the higher symmetry of space group Cmmm."]}, "run_times": {"this_property": ["r²SCAN relaxation in a fixed cell, 7 runs (24 atoms, 250 k-points, spin-polarised): from 58 s (3 steps) to 2.2 min (6 steps) on 16 vCPUs (AMD EPYC), summing to 12 min."]}}